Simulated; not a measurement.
{"material": "amorphous Si₅₅B₃₇Al₈ oxide", "family": "silicate glasses and oxynitrides", "design": {"base": "Si", "second": "Al", "second_percent": 8, "third": "B", "third_percent": 37, "fourth": null, "fourth_percent": 0, "nitrogen": 0}, "nominal_atomic_percent": {"Al": 2.88, "B": 13.33, "O": 63.96, "Si": 19.82}, "method": "One cell of this glass, which learned potentials quenched from the melt and DFT then relaxed. One cell's values scatter about the glass's. Springs kept the hot anions from pairing. So fast a quench leaves more disorder than a real glass has, and the composition may really crystallise or unmix. VASP then calculated the cells in r²SCAN+rVV10 at one k-point, without spin. A cell counts as relaxed if no force is over 0.15 eV/Å. A learned potential proposes how the ions follow a strain or a field, and directions in which it slides are pinned. That can leave one cell's modulus a fifth too high. The moduli are Voigt's averages, an upper bound. Neighbours are counted within 1.32 times the cation's usual distance to its three nearest anions, and their means are over the cations. The mean bond length averages each kind of bond's median. The formation energy is from the elements' crystals and molecules, whose runs had their own cutoff and k-meshes, with no correction. The electrons' responses are plain r²SCAN's. The spectrum is of independent electrons on a finer mesh, with the empty bands raised by HSE06's shift. Tauc's line is fitted where α is 30,000 to 200,000 per cm, and no gap is given where it ends well below the cells' lowest transitions. The index is at 633 nm, from ε∞ in a finite field, with that spectrum's dispersion.", "check_against_measurements": {"summary": "Against measurements on dense films and bulk glasses of oxides and oxynitrides, this method's mean error, and its root-mean-square error in a change, were: density 1% low and 5% (45 cases); Young's modulus 18% low and 21% (29 cases); index 1% high and 3% (34 cases); dielectric constant κ 3% low and 37% (76 cases); Tauc gap 13% low and 23% (31 cases, and 1 with no value). Over amorphous materials of all sorts, they were 1% high and 2% for 50 bond lengths, and 1% high and 13% for 53 coordination numbers. No formation energy or thermal conductivity was compared.", "properties": {"density": {"bar": "met", "least_change_taken_as_resolved": "12%"}, "Young's modulus": {"bar": "missed, with an error in a change of 21% (23% among films), against a bar of 11% and 64% for predicting no change", "least_change_taken_as_resolved": "26%"}, "refractive index": {"bar": "missed, with an error in a change of 4.1% among films, against a bar of 3.5% and 19% for predicting no change", "least_change_taken_as_resolved": "7%"}, "dielectric constant κ": {"bar": "missed, with an error in a change of 37% (45% among films), against a bar of 15% and 90% for predicting no change", "least_change_taken_as_resolved": "45%"}, "Tauc gap": {"bar": "missed, with an error in a change of 23%, against a bar of 9% and 39% for predicting no change", "least_change_taken_as_resolved": "26%"}, "mean bond length": {"bar": "missed, with an error in a change of 2.7% among films, against a bar of 2% and 22% for predicting no change", "least_change_taken_as_resolved": "4%"}, "mean coordination number": {"bar": "missed, with an error in a change of 13% (15% among films), against a bar of 10% and 69% for predicting no change", "least_change_taken_as_resolved": "17%"}}}, "atoms_in_the_cell": {"Al": 3, "B": 13, "O": 64, "Si": 20}, "density_g_per_cm3": 2.184, "youngs_modulus_gpa": 49.353, "mean_coordination": 3.639, "mean_bond_length_angstrom": 1.553, "formation_energy_ev_per_atom": -2.838, "bulk_modulus_gpa": 29.599, "shear_modulus_gpa": 20.192, "failures": [], "structure_from_the_learned_potential": {"cubic_cell_side_angstrom": 11.097, "positions_angstrom": {"Al": [[9.434, 6.811, 3.25], [3.495, 9.024, 9.899], [5.118, 11.017, 0.802]], "B": [[0.564, 7.183, 10.345], [0.034, 4.403, 9.476], [9.775, 0.788, 10.671], [5.207, 8.86, 7.845], [1.273, 4.667, 4.316], [6.316, 4.615, 8.592], [0.348, 6.381, 8.132], [10.618, 1.618, 4.721], [5.546, 10.874, 9.127], [5.217, 0.737, 5.374], [7.16, 9.145, 0.9], [8.646, 9.514, 6.361], [7.58, 4.976, 10.751]], "O": [[2.01, 2.367, 7.681], [3.704, 2.97, 9.635], [0.228, 2.289, 5.685], [2.529, 8.207, 2.366], [6.183, 3.514, 7.789], [6.363, 8.164, 1.514], [8.082, 7.819, 3.524], [7.995, 6.257, 10.62], [5.014, 10.472, 5.402], [9.237, 8.313, 6.193], [3.302, 5.827, 1.66], [10.324, 7.482, 10.312], [4.097, 8.419, 8.355], [6.983, 5.944, 5.594], [10.906, 0.312, 4.435], [8.885, 0.557, 9.647], [2.236, 10.319, 3.934], [8.671, 4.993, 3.761], [9.139, 10.392, 7.267], [2.752, 3.354, 0.928], [5.936, 9.971, 8.141], [8.035, 4.103, 0.618], [11.022, 4.562, 4.401], [1.247, 7.016, 0.405], [3.727, 7.829, 11.096], [1.313, 3.978, 9.623], [3.094, 4.695, 7.724], [5.665, 8.352, 4.098], [4.727, 1.588, 0.59], [10.737, 1.222, 7.939], [6.296, 5.982, 3.065], [9.496, 1.784, 0.473], [1.958, 9.785, 10.023], [9.633, 2.323, 4.054], [6.679, 4.438, 9.873], [1.655, 0.23, 6.326], [4.929, 1.45, 4.246], [4.029, 3.555, 5.488], [1.958, 5.175, 5.379], [10.693, 7.145, 4.327], [5.96, 1.064, 9.017], [10.192, 4.029, 10.372], [5.804, 8.149, 6.681], [5.711, 1.382, 6.45], [9.623, 6.638, 1.577], [6.75, 10.418, 0.845], [0.232, 6.902, 6.902], [8.095, 1.719, 7.498], [2.208, 1.17, 10.781], [10.902, 0.057, 10.703], [10.218, 3.771, 1.972], [4.361, 6.104, 5.97], [1.865, 4.232, 3.186], [6.473, 3.634, 4.387], [1.448, 10.451, 1.468], [6.079, 5.876, 8.065], [10.774, 5.212, 8.427], [1.141, 6.956, 9.107], [0.572, 9.144, 5.619], [4.045, 10.321, 1.943], [4.407, 3.724, 2.881], [8.355, 8.734, 0.357], [4.736, 10.406, 10.142], [7.526, 9.841, 5.619]], "Si": [[10.743, 7.846, 5.752], [0.894, 1.506, 6.954], [3.095, 4.318, 2.143], [3.332, 4.858, 6.14], [7.06, 5.11, 4.188], [3.405, 2.223, 11.074], [5.802, 6.416, 6.581], [9.491, 3.388, 0.578], [9.074, 7.278, 0.222], [1.089, 10.525, 5.028], [2.608, 9.832, 2.425], [4.939, 3.078, 4.237], [2.535, 3.513, 8.68], [2.723, 7.227, 1.081], [6.064, 9.268, 5.335], [1.367, 10.903, 11.013], [6.506, 1.923, 7.734], [9.897, 3.834, 3.534], [9.214, 0.685, 8.08], [6.595, 7.598, 2.985]]}}, "structure_relaxed_by_dft": {"cubic_cell_side_angstrom": 11.117, "positions_angstrom": {"Al": [[9.456, 6.816, 3.255], [3.501, 9.036, 9.919], [5.129, 11.041, 0.789]], "B": [[0.574, 7.199, 10.378], [0.04, 4.41, 9.49], [9.798, 0.792, 10.676], [5.217, 8.867, 7.864], [1.268, 4.674, 4.322], [6.306, 4.62, 8.605], [0.369, 6.4, 8.15], [10.643, 1.626, 4.722], [5.552, 10.892, 9.14], [5.23, 0.734, 5.385], [7.18, 9.163, 0.9], [8.665, 9.529, 6.361], [7.585, 4.993, 10.768]], "O": [[2.016, 2.358, 7.697], [3.71, 2.974, 9.653], [0.241, 2.298, 5.687], [2.556, 8.228, 2.386], [6.163, 3.517, 7.803], [6.384, 8.183, 1.527], [8.099, 7.813, 3.532], [8.007, 6.276, 10.639], [5.027, 10.486, 5.408], [9.261, 8.326, 6.205], [3.301, 5.836, 1.666], [10.351, 7.491, 10.34], [4.11, 8.422, 8.383], [6.988, 5.968, 5.603], [10.933, 0.321, 4.433], [8.918, 0.511, 9.654], [2.247, 10.359, 3.936], [8.673, 4.996, 3.763], [9.156, 10.429, 7.248], [2.772, 3.354, 0.938], [5.941, 9.983, 8.155], [8.044, 4.123, 0.622], [11.032, 4.563, 4.394], [1.254, 7.05, 0.427], [3.732, 7.855, 0.012], [1.308, 3.952, 9.64], [3.087, 4.695, 7.736], [5.68, 8.356, 4.107], [4.751, 1.594, 0.585], [10.743, 1.245, 7.942], [6.301, 5.988, 3.072], [9.502, 1.813, 0.427], [1.965, 9.801, 10.045], [9.643, 2.331, 4.07], [6.693, 4.447, 9.883], [1.64, 0.225, 6.338], [4.94, 1.456, 4.257], [4.023, 3.556, 5.504], [1.946, 5.175, 5.395], [10.706, 7.134, 4.346], [5.964, 1.062, 9.031], [10.209, 4.082, 10.399], [5.801, 8.16, 6.689], [5.723, 1.374, 6.465], [9.639, 6.641, 1.581], [6.757, 10.433, 0.832], [0.253, 6.949, 6.932], [8.104, 1.734, 7.535], [2.236, 1.164, 10.81], [10.94, 0.085, 10.743], [10.221, 3.774, 1.974], [4.359, 6.11, 5.975], [1.87, 4.243, 3.192], [6.476, 3.646, 4.415], [1.462, 10.455, 1.467], [6.066, 5.883, 8.074], [10.83, 5.217, 8.426], [1.155, 6.96, 9.146], [0.566, 9.159, 5.592], [4.058, 10.356, 1.939], [4.413, 3.735, 2.897], [8.377, 8.746, 0.366], [4.739, 10.421, 10.159], [7.535, 9.838, 5.621]], "Si": [[10.766, 7.857, 5.763], [0.891, 1.513, 6.963], [3.101, 4.324, 2.153], [3.326, 4.864, 6.15], [7.066, 5.121, 4.202], [3.425, 2.23, 11.095], [5.8, 6.428, 6.59], [9.501, 3.413, 0.569], [9.095, 7.287, 0.224], [1.09, 10.546, 5.026], [2.628, 9.856, 2.433], [4.943, 3.085, 4.254], [2.539, 3.51, 8.695], [2.734, 7.244, 1.098], [6.07, 9.276, 5.345], [1.381, 10.924, 11.035], [6.508, 1.929, 7.747], [9.898, 3.838, 3.537], [9.226, 0.685, 8.085], [6.611, 7.602, 2.993]]}}, "run_times": ["melt and quench on the learned potential PET-MAD-S 1.6 (with VASP's single points, to correct its pressure), 6 runs (97 to 100 atoms): 3,500 to 4,673 s each on 4 vCPUs (Intel Xeon).", "r²SCAN+rVV10 relaxation in VASP, 6 runs (97 to 100 atoms): 203 to 853 s each on 16 vCPUs (AMD EPYC, Intel Xeon).", "r²SCAN response to a field in VASP, 4 runs (97 to 100 atoms): 749 to 1,749 s each on 16 vCPUs (AMD EPYC, Intel Xeon).", "r²SCAN response to a field in VASP (again, by damped steps, as the Born charges had missed their sum rule), 4 runs (97 to 100 atoms): 841 to 2,230 s each on 16 vCPUs (AMD EPYC, Intel Xeon).", "r²SCAN+rVV10 force constants in VASP, 4 runs (97 to 100 atoms): 461 to 845 s each on 16 vCPUs (AMD EPYC, Intel Xeon).", "r²SCAN+rVV10 elastic constants in VASP, 6 runs (97 to 100 atoms): 811 to 1,309 s each on 16 vCPUs (AMD EPYC).", "HSE06 levels in VASP, 4 runs (97 to 100 atoms): 123 to 192 s each on 16 vCPUs (AMD EPYC, Intel Xeon).", "r²SCAN optical spectrum in VASP, 4 runs (97 to 100 atoms): 321 to 651 s each on 16 vCPUs (AMD EPYC, Intel Xeon)."]}